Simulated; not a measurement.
{"formula": "AgCuMgF6", "space_group": "P-31c", "property": "band gap and magnetic moments under pressure", "method": {"name": "r²SCAN, from cells of slightly less and more volume with the shape and atoms relaxed, at 0 K", "program": "dft", "known_error": "In our tests of r²SCAN on nine mostly stiff crystals without moments, the gap's dE/d ln V was on average 1.0 eV from the measured one and its dE/dP 7 meV per GPa, though a soft crystal's error per GPa can be many times that, and those tests say nothing of a magnet's slopes."}, "notes": ["The remaining notes are on the crystal's structure and ground state.", "r²SCAN can choose the wrong magnetic order, or give one to a crystal that really has none."], "caution": "The crystal's structure or ground state is in some doubt; see the notes after the results.", "structure": {"cell": {"a": 5.161, "c": 9.899}, "sites": [["Ag", "2b", 0, 0, 0], ["Cu", "2c", "1/3", "2/3", 0.25], ["Mg", "2d", "2/3", "1/3", 0.25], ["F", "12i", 0.0098, 0.3678, 0.1436]], "relaxed_in": "r²SCAN", "starting_structure": "a calculated one from the Alexandria database"}, "values": {"gap_slope_with_pressure_meV_per_GPa": -30.5, "gap_slope_with_log_volume_eV": 1.88, "least_direct_gap_slope_with_log_volume_eV": 1.88, "log_moment_slope_with_log_volume": 0.75, "hydrostatic_bulk_modulus_GPa": 61.8}, "ground_state": {"method": "r²SCAN", "program": "dft", "energy_above_hull_meV_per_atom": 26, "band_gap_eV": 0.42, "magnetic_order": "antiferromagnetic", "kind_of_order_is_decided_in_this_method": false}, "notes_on_the_results": {"notes": ["With 2% less and more volume (steps of 0.02 in ln V), and the shape and atoms relaxed, in the same magnetic order, the pressure changes by +1.30 and −1.17 GPa, which is a bulk modulus of 61.8 GPa. Each 1% of volume changes a by 0.13% and c by 0.74%.", "The r²SCAN gap changes by −36 meV when squeezed and by +39 meV when stretched, so dE/d ln V is 1.88 eV and dE/dP is −30.5 meV per GPa.", "The gap stays direct, so the least direct gap has nearly the same slope.", "The integral of the spin density's size, which is 0.20 μB per atom, changes by −1.51% when squeezed and by +1.50% when stretched, so d ln m/d ln V is 0.75.", "The remaining notes are on the crystal's structure and ground state.", "The magnetic order is undecided, since the lowest states are too close to rank with confidence.", "The gap depends on the order: in r²SCAN and on the same k-points, another state, with a net moment of 2.0 μB per formula unit, has a gap that is 0.14 eV narrower.", "Without a U, the gap in r²SCAN of a compound with moments on an open d shell can be several times too narrow."]}, "run_times": {"this_property": ["r²SCAN relaxation in a fixed cell, 5 runs (18 atoms, 196 k-points, spin-polarised): from 26 s (1 step) to 43 s (4 steps) on 16 vCPUs (AMD EPYC), summing to 2.7 min.", "r²SCAN single point with band energies, 3 runs (18 atoms, 196 k-points, bands at 32 k-points, spin-polarised): 21 to 24 s each on 16 vCPUs (AMD EPYC), summing to 67 s.", "Together these used 62 vCPU-minutes."]}}